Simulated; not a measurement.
{"formula": "Mn2Pd8Pt", "space_group": "C2/m", "property": "magnetocrystalline anisotropy and orbital moments", "method": {"name": "r²SCAN with spin–orbit coupling, in the projected form, by second variation, summed by tetrahedra", "program": "dft", "known_error": "On 20 ferromagnetic metals in our tests, given their measured structures and orders, it had the measured easy direction for 16 and the anisotropy constant within a factor of two for 10, but another order can reverse its sign. r²SCAN has no unique form for spins that can tilt. On 60 random magnets with small cells, in the DFT code but with smearing, older PAW data and coarser k-meshes, the spin–orbit part in its multicollinear form, which we trust less, differed from the projected form's by a median of 21%, and had the other sign for 6. In the projected form, second variation came within 10% of self-consistent runs for 56 of the 58 of those that had both."}, "notes": ["In the calculated order, spins are opposed in all of the Mn–Mn pairs at 2.86 Å and in none at 3.93 Å. The real crystal's pattern can be another.", "The anisotropy is for 0 K, and includes the dipolar energy. We haven't tested the orbital moments against measurements.", "An element's sites are numbered as they come in the structure.", "The remaining notes are on the crystal's structure and ground state.", "r²SCAN can give a metal moments that are too large, or that the real one lacks, and can choose the wrong order."], "caution": "Some of these results are doubtful; see the notes after them.", "structure": {"cell": {"a": 14.02, "b": 3.931, "c": 6.163, "beta": 105.38}, "sites": [["Mn", "4i", 0.275, 0, 0.3552], ["Pd", "4i", 0.0959, 0, 0.4583], ["Pd", "4i", 0.1812, 0, 0.9125], ["Pd", "4i", 0.3584, 0, 0.8053], ["Pd", "4i", 0.4546, 0, 0.2707], ["Pt", "2a", 0, 0, 0]], "relaxed_in": "r²SCAN", "starting_structure": "a calculated one from the Alexandria database"}, "values": {"anisotropy_constant_MJ_per_m3": 0.1, "anisotropy_energy_meV_per_magnetic_atom": 0.052, "easy_axis": "[0.09 0 1]", "hard_axis": "[1 0 0.13]", "direction_is_clear_of_the_k_point_error": false, "orbital_moments_μB": {"spins along [0.09 0 1]": {"Mn": 0.018, "Pd1": -0.006, "Pd2": -0.006, "Pd3": -0.005, "Pd4": 0.002}, "spins along b": {"Mn": 0.017, "Pd1": 0.001, "Pd2": 0.002, "Pd3": 0.0, "Pd4": 0.0}}}, "ground_state": {"method": "r²SCAN", "program": "dft", "energy_above_hull_meV_per_atom": 35, "magnetic_order": "antiferromagnetic"}, "notes_on_the_results": {"notes": ["Spin–orbit coupling is added to the collinear state by second variation. In r²SCAN the spin moments within atomic spheres are Mn ±4.14 μB.", "The easiest direction comes out as [0.09 0 1]. Spins along b cost 0.052 meV per magnetic atom more, and along [1 0 0.13], the hardest, 0.274. The barrier between the first two is K = 0.102 MJ/m³, to within about 0.113 from the k-points and how they are summed. K is too near its error, so which direction is easier isn't settled.", "In meV per magnetic atom, the energy along b less that along [0.09 0 1] is made of +0.049 from spin–orbit coupling in second variation with smearing, +0.040 from removing the smearing and −0.037 from the dipolar fields between the atoms (without a sample's shape). Half the change in each element's spin–orbit energy is Mn −0.047, Pd −0.106, Pt +0.191. That splits what two elements cause together equally between them, and would add up to the first part if second order were exact. The shares leave out what removing the smearing adds, so they are at best a rough guide to which element causes the anisotropy.", "Orbital moments are means over a site's atoms, projected on orthogonalised (Löwdin) atomic orbitals, in second variation, and positive where parallel to the atom's spin.", "The elements' parts nearly cancel, so second variation may be far off a self-consistent result.", "The dipolar part is summed over the spin density of the run without spin–orbit coupling. It leaves out each atom's field on itself, taking an atom to be all the points that lie nearest to it.", "In its projected form, r²SCAN sees the spin density only along the direction that is being tested, so a tilt of the spins away from that direction has no exchange field.", "The finest k-mesh has 7,290 points. The directions' energies are summed on it by tetrahedra, which have no smearing but converge more slowly with the k-mesh. The density, the spin and orbital moments and the elements' shares have a Gaussian smearing of 0.1 eV. The PAW data and the cutoff, of 627 eV, are the defaults of the DFT code."]}, "run_times": {"this_property": ["r²SCAN single point (11 atoms, 270 k-points, spin-polarised): 50 s on 8 vCPUs (Intel Xeon).", "NumPy and SciPy, dipolar sum over the spin density: 5 s on 8 vCPUs (Intel Xeon).", "r²SCAN single point with force-theorem magnetic anisotropy, continued from the converged state, 2 runs (11 atoms, 270 k-points, spin-polarised): 10 min (2,160-point k-mesh for the non-self-consistent bands) and 28 min (7,290-point k-mesh for the non-self-consistent bands) on 8 vCPUs (Intel Xeon).", "Together these used 5.2 vCPU-hours."]}}